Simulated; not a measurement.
{"property": "migration barrier of a dopant or an impurity", "host": "SnO", "host_structure": "tetragonal", "guest": "W", "defect": "interstitial W", "charge": 3, "unpaired_electrons": 1, "choice_of_charge": "A rough first look in r²SCAN tried the charges +6, +5, +4, +3 and +2, and set aside +6 and +5, for which it had no lowest form that held its carriers. This one was taken as the lowest of the rest over part of the gap. It needn't be the stable one at a given Fermi level.", "definition": "The highest point of the lowest path that was found on which the guest can travel without end in at least one direction, counted from the defect's lowest form (a form is a relaxed local minimum), at a fixed charge and spin. As for diffusion in equilibrium, the path needn't pass through that form, though a guest that starts there has to get out of it first. The guest may take a host atom's site while that atom stays beside it (within 3.3 Å for the lowest form, unless the path has a lower one, and about 4.7 Å on the way, or 0.3 Å more in the larger cell). It leaves out the energy to form the defect, and any trapping at others.", "method": "Plane-wave PAW DFT in our DFT code, on the host's r²SCAN lattice, with the supercell fixed and all atoms free. Forms were relaxed from many starts and joined by climbing-image elastic bands, in r²SCAN at 420 eV, in 64 sites with one mean-value k-point. The search then went on from its low forms and hops in 216 sites with one mean-value k-point. In all it took 155 relaxations and 149 bands in r²SCAN. r²SCAN's barrier is from single points on the deciding structures, at 520 eV with 2×2×2 k-points. HSE06's adds to each of those the change from r²SCAN to HSE06 in the 64-site cell, where both relaxed the forms and the bands. HSE06 had no search of its own. The number of unpaired electrons was held, and a path on which it changes could be lower. A charged cell has a uniform background, and no correction, which would nearly cancel in a barrier. There is no zero-point, thermal, spin–orbit or added dispersion term.", "known_errors": "Against measured barriers of interstitials, r²SCAN missed 13 in covalent semiconductors, mostly silicon, by 0.11 eV on average (at worst 0.75 too low); 5 of H, Li and He in TiO₂, SnO₂ and In₂O₃ by 0.42 eV on average (at worst 1.15 too low); and 10 loosely measured ones, most in nitrides, by 0.43 eV on average (at worst 1.15 too low). HSE06 did about as well. None was of a halogen or in HfO₂, ZrO₂ or Al₂O₃, and a measured barrier can include trapping or be along a harder direction. The search can miss a lower form or path. A second one, with other random starts and twice the effort, moved 3 of 97 barriers by over 0.1 eV. VASP, on the same structures, came within 0.02 eV of 18 r²SCAN barriers of closed-shell defects in hosts with a gap, on average, and 0.11 at worst.", "doubts": ["Some of these results are doubtful; see the notes after them."], "migration_barrier_eV": {"r2SCAN": 2.25, "HSE06": 2.22}, "r2SCAN_barrier_is_for_travel": "within the (0 0 1) plane", "directions": {"about": "These are r²SCAN's as relaxed, and those by extent count from form A. Directions and planes are in the conventional cell, and stand for their equivalents, which together may span more dimensions than one path does. All but the lowest had a lighter search, and so are upper bounds.", "r2SCAN_barriers_by_extent_of_travel_eV": {"within the (0 0 1) plane": 2.24}}, "path": {"about": "Structures and energies here are r²SCAN's as relaxed, before the final single points, and energies count from form A. A letter stands for all of a form's copies by symmetry, and a hop may be taken either way. Up to five of the lowest forms are listed, with those on the path. Other atoms than those named may lie well off their sites.", "forms": {"A": {"r2SCAN_energy_eV": 0.0, "is": "W between the sites, with a displaced Sn atom 2.6 Å from it. Nearest to the guest are 4 O at 1.86 to 1.98 Å."}, "B": {"r2SCAN_energy_eV": 0.59, "is": "W between the sites, with a displaced Sn atom 2.6 Å from it. Nearest to the guest are 4 O at 1.85 to 2.01 Å."}, "C": {"r2SCAN_energy_eV": 0.79, "is": "W 0.7 Å from a site of Sn, with a displaced O atom 1.7 Å from it, and a host atom on another element's site. Nearest to the guest are 4 O at 1.72 to 2.03 Å."}, "D": {"r2SCAN_energy_eV": 0.92, "is": "W between the sites. Nearest to the guest are 1 O at 1.76 Å and 3 O at 1.99 to 2.09 Å."}, "E": {"r2SCAN_energy_eV": 1.47, "is": "W between the sites. Nearest to the guest are 2 O at 1.81 to 1.83 Å and 1 O at 2.20 Å."}, "F": {"r2SCAN_energy_eV": 1.55, "is": "W 0.7 Å from a site of O, with a displaced O atom 1.8 Å from it. Nearest to the guest are 4 O at 1.77 to 2.07 Å."}}, "hops": [{"hop": 1, "between": ["A", "F"], "largest_moves": "W by 2.2 Å, O by 1.4 Å, O by 1.4 Å, O by 1.2 Å and Sn by 1.0 Å", "r2SCAN_energies_along_it_eV": [0.0, 0.55, 1.8, 2.0, 2.02, 2.24, 1.94, 1.55], "is_the_highest": true, "its_moments_or_occupations_change_on_the_way": true}, {"hop": 2, "between": ["F", "A"], "largest_moves": "O by 2.2 Å, O by 1.4 Å, W by 1.3 Å and Sn by 1.1 Å", "r2SCAN_energies_along_it_eV": [1.55, 1.61, 1.74, 1.47, 1.27, 0.82, 0.07, 0.0]}], "a_sequence_of_hops_that_repeats": [1, 2], "at_the_highest_saddle": "Nearest to the guest are 3 O at 1.81 to 1.90 Å."}, "r2SCAN_as_relaxed_by_sites_in_the_supercell_eV": {"64": 1.84, "216": 2.25, "64, for the larger cell's form and saddle": 2.04}, "structures": {"about": "The cells are the host's r²SCAN ones. The atoms are those within 4.5 Å of the guest, in Å from it, as r²SCAN relaxed them. The saddle needn't lie beside the lowest form.", "space_group": "P4/nmm (129)", "conventional_cell_ang": [[3.808, 0.0, 0.0], [0.0, 3.808, 0.0], [0.0, 0.0, 4.94]], "supercell_ang": [[-11.423, 11.423, 0.0], [-11.423, -11.423, 0.0], [11.423, 0.0, 14.819]], "lowest_form": ["W 0.00 0.00 0.00", "O 1.83 0.08 0.36", "O -1.83 -0.08 0.36", "O -0.09 1.95 0.32", "O 0.08 -1.95 0.32", "Sn 0.00 0.00 -2.65", "Sn 2.09 -2.15 1.38", "Sn -2.10 2.14 1.38", "Sn 2.11 2.14 1.39", "Sn -2.11 -2.14 1.38", "Sn -0.01 0.00 3.80", "Sn -0.03 3.79 -1.04", "Sn 0.02 -3.79 -1.05", "Sn 3.86 0.02 -1.08", "Sn -3.87 -0.02 -1.09", "O 3.76 -1.86 0.04", "O -3.77 1.86 0.04", "O 1.91 3.80 0.04", "O -1.92 -3.80 0.03", "O 3.82 1.91 0.09", "O -3.83 -1.91 0.08", "O 1.96 -3.86 0.09", "O -1.97 3.85 0.09"], "highest_saddle": ["W 0.00 0.00 0.00", "O 0.67 -1.17 -1.21", "O -1.34 0.95 0.93", "O 1.68 0.85 0.26", "Sn -2.43 -1.05 -1.08", "Sn 0.30 -2.37 1.65", "Sn 0.08 1.78 2.48", "Sn 2.84 -0.84 -0.77", "O -2.10 -2.58 0.34", "O 0.20 3.21 0.92", "O 2.34 -2.48 0.63", "Sn 0.16 1.26 -3.28", "Sn -1.63 3.27 -0.52", "Sn 1.97 3.18 -0.49", "O -3.82 -0.48 0.36", "Sn 0.08 -2.68 -3.29", "O 0.16 -4.23 0.45", "Sn -3.74 1.20 1.71", "O 4.22 -0.53 0.88", "O 0.15 -0.76 -4.35"]}, "notes_on_the_results": {"doubts": ["r²SCAN's barrier changed by +0.41 eV from the smaller supercell to the larger, so it may not be converged in the cell's size."]}, "warnings_in_any_run_including_those_set_aside": {"cutoff_below_recommended": "The cutoff of 420 eV is below the recommended 500 eV.", "changed_spin": "The magnetic moment of an atom or the cell changed by 0.5 Bohr magnetons between two SCF runs.", "changed_orbitals": "An atom's p, d or f electrons moved to other orbitals or atoms between two SCF runs.", "lost_moment": "At the first end point and image 2: An atom or the cell lost its initial magnetic moment.", "neb_electronic_states": "The barrier may be based on energies from two different electronic states.", "barrier_in_doubt": "The barrier may be inaccurate.", "neb_end_point": "The first end point is at least 0.080 eV higher than another geometry on the same side of the energy maximum, so the barrier from this end point is underestimated.", "band_order_not_read": "Two electronic states cross at the path's highest point.", "gap_may_close": "At image 5 and the last end point: The band gap may be spurious or overestimated because this calculation uses exact exchange with too few k-points."}, "run_times": ["a first look at one charge, with several r²SCAN relaxations side by side, in our DFT code (65 atoms): 941 s on 16 vCPUs (AMD EPYC).", "a stretch of the search, which is many r²SCAN relaxations and elastic bands, in our DFT code, 9 runs (65 atoms): 1,859 to 7,179 s each on 16 vCPUs (AMD EPYC).", "r²SCAN single point, in our DFT code, 2 runs (65 atoms): 17 to 18 s each on 16 vCPUs (AMD EPYC).", "a stretch of the search, which is many r²SCAN relaxations and elastic bands, in our DFT code, 5 runs (217 atoms): 2,494 to 9,174 s each on 32 vCPUs (AMD EPYC).", "r²SCAN single point, at the higher cutoff and on the finer mesh, in our DFT code, 2 runs (217 atoms): 800 to 875 s each on 16 vCPUs (AMD EPYC).", "relaxations in r²SCAN and then in HSE06, in our DFT code (65 atoms): 262 s on 16 vCPUs (AMD EPYC).", "elastic bands in r²SCAN and then in HSE06, with their ends' relaxations, in our DFT code (65 atoms): 3,969 s on 16 vCPUs (AMD EPYC).", "HSE06 single point, in our DFT code (65 atoms): 102 s on 16 vCPUs (AMD EPYC)."]}